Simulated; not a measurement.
{"formula": "CaMg2As2", "space_group": "P-3m1", "property": "doping limits", "method": {"name": "r²SCAN supercells of the charged native defects, at one k-point, corrected for their size, and set against HSE06's band edges", "program": "VASP 6.6.1, with our DFT code for the band edges and the permittivity, and pydefect 0.10.1 for the correction", "known_error": "Where two crystals' limits differed by 0.75 eV or more, the one with the lower value had reached the higher measured carrier density in 26 of 26 p-type pairs, mostly against three oxides, and 36 of 47 n-type ones, and in wide gaps the limits can be too hopeful by 0.7 eV or more."}, "notes": ["The limits are from vacancies of Ca, Mg and As; interstitial Ca, Mg and As; the antisites As on Ca, As on Mg, Ca on As and Mg on As. Net charges are in brackets, with any spin. With its electrons paired, each is taken at its usual charges, or, if it has none, at growing charges of both signs, up to one that is too great for it, and beyond 4 only as far as its ions' full charges lead. Unpaired electrons are tried where one of those states has a level for them. A listed state needn't be the defect's stable one anywhere in the gap, and at a high charge may include carriers that the host traps beside it. The supercell has 50 atoms, and its images lie 10.4 Å apart. There, at one mean-value k-point, away from Γ, VASP relaxed 85 defect structures with PBEsol, and then, with r²SCAN, each defect's best at each charge that it held. A relaxation stops, often at its first step in the second functional, once it is predicted to gain under 4 meV more in the first or 8 meV in the second, and that gain is counted. One that runs out of steps may have up to 50 meV left. The size correction (after Kumagai and Oba) uses a static permittivity of 13.2 to 15.6 by axis.", "A limit is the Fermi level at which the first of these native defects costs nothing, and says nothing of whether a dopant dissolves or is shallow.", "The remaining notes are on the crystal's structure and ground state.", "The gap in r²SCAN is typically 20 to 30% too narrow, by our tests."], "values": {"host_band_gap_eV": 1.91, "p_type_limit_above_valence_band_eV": -0.46, "n_type_limit_below_conduction_band_eV": -0.18, "growth_for_these_limits": "the best for each doping"}, "structure": {"cell": {"a": 4.347, "c": 7.117}, "sites": [["Ca", "1a", 0, 0, 0], ["Mg", "2d", "1/3", "2/3", 0.3662], ["As", "2d", "1/3", "2/3", 0.7492]], "relaxed_in": "r²SCAN", "starting_structure": "a measured one from the Crystallography Open Database"}, "ground_state": {"method": "r²SCAN", "program": "our DFT code", "energy_above_hull_meV_per_atom": 0, "magnetic_order": "none"}, "notes_on_the_results": {"notes": ["Aligned by the mean electrostatic potential, HSE06's valence-band top lies 0.21 eV below r²SCAN's, and its conduction-band bottom 0.04 eV above r²SCAN's, whose gap is 1.66 eV with the supercell's settings. The chemical potentials are bounded by the crystal's competing phases, calculated in our DFT code with r²SCAN at 0 K. Any lower form of its own formula is ignored.", "p-type limit: −0.46 eV, counted from the valence-band top into the gap, and so inside the band. Only with the Fermi level there would interstitial Mg (2+) and As on Mg (3+) cost nothing. This is in the growth that favours p-type doping most, with chemical potentials, counted from the elements at 0 K, of −2.36 eV for Ca, −1.45 eV for Mg and −0.22 eV for As, in equilibrium with solid CaAs from the Materials Project.", "In that growth, with the Fermi level at the valence-band top, the formation energies, in the order in which the donors would pin it, are 0.93 eV for interstitial Mg (2+), 1.39 eV for As on Mg (3+), 1.03 eV for As on Mg (2+, spin 1/2), 1.24 eV for interstitial Ca (2+), 2.18 eV for interstitial As (3+), 2.83 eV for the As vacancy (3+), 0.94 eV for As on Mg (+), 2.24 eV for interstitial As (2+, spin 1/2), 2.45 eV for the As vacancy (2+, spin 1/2), 7.46 eV for Ca on As (5+), 4.62 eV for Mg on As (3+), 6.24 eV for Ca on As (4+, spin 1/2), 5.62 eV for Ca on As (3+), 2.18 eV for As on Ca (+), 2.53 eV for interstitial As (+), 2.57 eV for the As vacancy (+), 5.19 eV for Mg on As (2+, spin 1/2), 6.24 eV for Ca on As (2+, spin 1/2), 5.78 eV for Mg on As (+, spin 1) and 7.26 eV for Ca on As (+, spin 1). Where a defect costs more at a greater charge, by these energies it never takes that charge with the Fermi level in the gap. Interstitial Mg (2+) has 6 Mg at 2.89 Å, 6 As at 2.94 to 2.98 Å and 2 Ca at 3.60 Å.", "n-type limit: −0.18 eV, counted from the conduction-band bottom into the gap, and so inside the band. Only with the Fermi level there would the Mg vacancy (2−) cost nothing. By HSE06's edges that is too near the edge to tell whether n-type doping is hindered. This is in the growth that favours n-type doping most, with chemical potentials, counted from the elements at 0 K, of −0.65 eV for Ca, 0.00 eV for Mg and −2.52 eV for As, in equilibrium with elemental Mg and solid Ca₂MgAs₂ from OQMD.", "In that growth, with the Fermi level at the conduction-band bottom, the formation energies, in the order in which the acceptors would pin it, are 0.36 eV for the Mg vacancy (2−), 1.25 eV for the Ca vacancy (2−), 3.19 eV for Mg on As (3−), 2.80 eV for Mg on As (2−, spin 1/2), 4.73 eV for interstitial As (3−), 5.19 eV for As on Ca (3−), 4.76 eV for interstitial As (2−, spin 1/2), 2.71 eV for Mg on As (−, spin 1), 5.50 eV for As on Ca (2−, spin 1/2), 4.27 eV for interstitial As (−), 5.00 eV for Ca on As (−) and 5.96 eV for As on Ca (−). Where a defect costs more at a greater charge, by these energies it never takes that charge with the Fermi level in the gap. Around the Mg vacancy (2−), its 4 nearest As (at first 2.64 to 2.73 Å away) move about 0.1 Å outwards, and its 3 nearest Mg (at first 3.15 Å away) move about 0.25 Å inwards.", "As on Ca (3+), As on Ca (2+), Mg on As (5+) and Mg on As (4+) are left out, since each doesn't hold that charge here, and takes electrons from the valence band or from distant atoms. The As vacancy (3−), the As vacancy (−), the As vacancy (2−), As on Ca (5−), As on Ca (4−), Ca on As (3−) and Ca on As (2−) are left out, since each doesn't hold that charge here, and gives electrons to the conduction band or to distant atoms. Whether a defect holds a charge was tested only in PBEsol or r²SCAN, so a state that is left out might be held with the Fermi level between r²SCAN's band edge and HSE06's. The p-type limit lies beyond r²SCAN's own band edge, so such a state could pin the Fermi level sooner."]}, "run_times": {"this_property": ["Our DFT code, r²SCAN single point (5 atoms, 108 k-points): 4 s on 4 vCPUs (AMD EPYC).", "Our DFT code, HSE06 single point with band energies (5 atoms, 108 k-points, bands at 2 k-points): 23 s on 16 vCPUs (AMD EPYC).", "Our DFT code, r²SCAN single point with band energies (5 atoms, 196 k-points, bands at 4 k-points): 5 s on 4 vCPUs (AMD EPYC).", "Our DFT code, r²SCAN DFPT Γ-point phonons, permittivity and Born charges with their ground state (5 atoms, 144 k-points, 405-point k-mesh for the density and further k-points of its own for the field's response): 19 s on 16 vCPUs (AMD EPYC).", "pydefect, finite-size charge corrections, 121 runs: 2 to 3 s each on 4 vCPUs, summing to 4.6 min.", "Its runs, timed or not, include those on the perfect crystal, and any on an element, but not those behind its hull of competing phases."]}}